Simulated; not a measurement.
{"conductor": "Rh (fcc)", "boundary": "Σ7 (321)[-111] symmetric tilt boundary", "disorientation_deg": 38.2, "guest": "Zn", "series": ["The resistance that guests add to the Σ7 (321)[-111] symmetric tilt boundary of Rh (fcc)", "The resistance that Zn adds to conductors' grain boundaries"], "method": "Landauer transmission at zero bias between two semi-infinite perfect crystals, from plane-wave PAW DFT in our DFT code, in r²SCAN, PBEsol and LAK (the meta-GGA of Lebeda, Aschebrock and Kümmel), all on one structure. The junction's potential comes from a slab of 96 atoms, with about 15 Å or more of each crystal, k-points that span 38 Å or more, a Gaussian smearing of 0.1 eV and no search for lower electronic states. Each crystal's potential comes from a bulk run of its own. The plane waves fade out smoothly around 450 eV in r²SCAN, 360 eV in PBEsol and 570 eV in LAK. The conductance per area, G, is averaged over the electrons' energies at 300 K, with the atoms at rest, and is summed over 455 inequivalent k-points in r²SCAN, which the program refined. With G₁ and G₂ the perfect crystals' ballistic conductances, the specific resistance is 1/G − (1/G₁ + 1/G₂)/2, a formula that takes the arriving electrons' directions to be randomised. 1 fΩ m² is 10⁻¹⁵ Ω m². Those sizes and methods are of the cell with 3.7 guests per nm². The clean boundary has the same cutoffs, in its own repeat.", "structure_found_by": "The clean boundary is flat, ordered and at 0 K. 1,778 trials on interatomic potentials, ranked by the learned potential PET-MAD, proposed its forms. r²SCAN relaxed the best in a periodic bicrystal, whose boundaries are about 12 Å apart, and this is the lowest that ended soundly, or the simplest that ties with it. It was then set between two perfect crystals at r²SCAN's lattice, which were held at the offset of that bicrystal's grains, and r²SCAN relaxed the 19 Å between them again, in a slab with about 7 Å or more of each. At 1.23 guests per nm², a learned potential proposed the guest's sites, r²SCAN relaxed 7 of them, and the lowest sound one was taken. Each denser cell starts from that site in a smaller repeat, with no new search, so it needn't be the lowest form at its coverage, and whether it would form wasn't calculated. Every cell was relaxed as a bicrystal with guests at one of its two boundaries, whose grains could part and slide, and then between perfect crystals as the clean one was. The guests are an ordered array, and not a random one. The dilute guest had no moment over 0.1 μB, so no cell has spin.", "tests": "On 15 ordered grain boundaries in 11 conductors, 25 Å of each crystal in the slab changed the resistance by at most 0.5%. Relaxing a region about 10 Å thicker around each of those boundaries changed its resistance by at most 2%. As a second code, SIESTA with TBtrans repeated 200 of our smaller ordered boundaries in PBEsol, on the same structures and by the same formula. Of those, 95 had a guest, and 183 were drawn at random. It gave no result on 2 more. Our DFT code's whole resistance differed from SIESTA's by a median 1.3%, and by at most 20%. In seven null tests, in which the guest was the host's own atom in a shaken supercell, the resistance came within 1.5% of the clean boundary's, and our margin for a real change is twice that. Without the refined run, what the guests add in the main method moved by a median 0.2% of the clean boundary's resistance, and by at most 3%, in 51 cells of 19 cases. A null test at copper's coherent twin was then 3.6% off, so without that run the margin is 7% at a boundary that reflects under a tenth.", "lab_check": "We found no usable measurement of what a known amount of an impurity adds to a boundary's resistance. On elemental metals' clean boundaries this method missed its lab check, as in earlier studies, since real polycrystals resisted up to several times as much.", "the_dilute_site": {"about": "In r²SCAN, PBEsol and RPBE, on r²SCAN's structures, scaled to each method's lattice, at a fixed length and at 0 K. A negative energy favours the boundary over the guest's lowest site in the bulk. In 20 tests, twice the area moved such an energy by about 0.04 eV on average (3 to 6% of the mean size), and by 0.2 eV at most. The lab check above isn't of these energies.", "sort": "in place of Rh", "distance_from_the_boundary's_plane_A": 0.51, "segregation_energy_eV": {"r²SCAN": -0.14, "PBEsol": -0.22, "RPBE": -0.14}}, "by_coverage": [{"guests_per_nm2": 1.23, "guests'_spacing_along_their_rows_and_between_those_A": [8.5, 9.6], "doubts": ["Some of these results are doubtful; see the notes after them."], "results": {"r²SCAN": {"specific_resistance_fOhm_m2": 0.494, "conductance_per_fOhm_m2": 1.079, "perfect_crystal's_ballistic_conductance_per_fOhm_m2": 2.31, "percent_of_channels_reflected": 53.3, "program's_estimate_of_the_k_sum's_error_in_the_conductance_percent": 0.8}, "PBEsol": {"specific_resistance_fOhm_m2": 0.498, "conductance_per_fOhm_m2": 1.071, "perfect_crystal's_ballistic_conductance_per_fOhm_m2": 2.3, "percent_of_channels_reflected": 53.4, "program's_estimate_of_the_k_sum's_error_in_the_conductance_percent": 0.8}, "LAK": {"specific_resistance_fOhm_m2": 0.484, "conductance_per_fOhm_m2": 1.094, "perfect_crystal's_ballistic_conductance_per_fOhm_m2": 2.33, "percent_of_channels_reflected": 53.0, "program's_estimate_of_the_k_sum's_error_in_the_conductance_percent": 0.8}}, "clean_boundary's_specific_resistance_fOhm_m2": {"r²SCAN": 0.503, "PBEsol": 0.507, "LAK": 0.495}, "added_resistance_fOhm_m2": {"r²SCAN": -0.01, "PBEsol": -0.009, "LAK": -0.01}, "added_as_percent_of_the_clean": {"r²SCAN": -2, "PBEsol": -2, "LAK": -2}, "agreement": "The change is within our margin of 3% in every method.", "in_r²SCAN": {"guest's_neighbours_within_1.25_times_its_shortest_bonds_A": {"Rh": [2.47, 2.53, 2.55, 2.56, 2.57, 2.59, 2.62, 2.62, 2.71]}, "widening_over_the_clean_boundary_A": -0.02, "grains'_slide_from_the_start_A": 0.03, "largest_change_in_a_distance_under_3.5_A_from_the_start_A": 0.02, "guest's_Bader_charge_e": 0.43}, "notes_on_the_results": {"doubts": ["In r²SCAN and PBEsol and LAK this cell or the clean one lacks the second, refined self-consistent run, so their difference is less sure."]}}, {"guests_per_nm2": 3.7, "guests'_spacing_along_their_rows_and_between_those_A": [4.7, 5.8], "doubts": ["Some of these results are doubtful; see the notes after them."], "results": {"r²SCAN": {"specific_resistance_fOhm_m2": 0.483, "conductance_per_fOhm_m2": 1.092, "perfect_crystal's_ballistic_conductance_per_fOhm_m2": 2.31, "percent_of_channels_reflected": 52.8, "program's_estimate_of_the_k_sum's_error_in_the_conductance_percent": 0.8}, "PBEsol": {"specific_resistance_fOhm_m2": 0.489, "conductance_per_fOhm_m2": 1.081, "perfect_crystal's_ballistic_conductance_per_fOhm_m2": 2.29, "percent_of_channels_reflected": 52.8, "program's_estimate_of_the_k_sum's_error_in_the_conductance_percent": 0.9}, "LAK": {"specific_resistance_fOhm_m2": 0.476, "conductance_per_fOhm_m2": 1.103, "perfect_crystal's_ballistic_conductance_per_fOhm_m2": 2.33, "percent_of_channels_reflected": 52.6, "program's_estimate_of_the_k_sum's_error_in_the_conductance_percent": 0.8}}, "clean_boundary's_specific_resistance_fOhm_m2": {"r²SCAN": 0.503, "PBEsol": 0.507, "LAK": 0.495}, "added_resistance_fOhm_m2": {"r²SCAN": -0.02, "PBEsol": -0.018, "LAK": -0.018}, "added_as_percent_of_the_clean": {"r²SCAN": -4, "PBEsol": -4, "LAK": -4}, "agreement": "All 3 methods with a value have it lower the resistance, by 4%.", "in_r²SCAN": {"guest's_neighbours_within_1.25_times_its_shortest_bonds_A": {"Rh": [2.44, 2.51, 2.52, 2.53, 2.55, 2.56, 2.6, 2.68, 2.72]}, "widening_over_the_clean_boundary_A": -0.06, "grains'_slide_from_the_start_A": 0.17, "largest_change_in_a_distance_under_3.5_A_from_the_start_A": 0.21, "guest's_Bader_charge_e": 0.42}, "notes_on_the_results": {"doubts": ["In r²SCAN and PBEsol and LAK this cell or the clean one lacks the second, refined self-consistent run, so their difference is less sure."]}}], "the_boundary": {"about": "In r²SCAN, for the clean boundary in the periodic bicrystal. A bond joins atoms within 3.24 Å. An atom is disturbed if its neighbours lie, as a root mean square, over a tenth of the shortest bond from their places in either grain.", "lattice_constants_A": [3.801, 3.801, 3.801], "energy_J_m2": 1.349, "excess_volume_A3_per_A2": 0.25, "repeat's_area_A2": 27.0, "the_boundary's_plane_is": "a glide plane", "disturbed_atoms_per_nm2": 37.0, "net_bonds_missing_per_nm2": 22.2, "shortest_distances_A": {"bicrystal": {"Rh–Rh": 2.48}, "bulk": {"Rh–Rh": 2.69}}}, "structure_at_3.7_guests_per_nm2": {"guest's_place_among_the_atoms_between_counted_from_0": 17, "repeat_in_the_plane_A": [[4.3886, 4.1051, 0.0], [-2.1943, 4.1051, 0.0]], "lower_crystal": {"fills_the_heights_below_A": 3.171, "vectors_A": [[-2.1943, 4.1051, 0.0], [-4.3886, -4.1051, 0.0], [0.0, -2.639, 0.5079]], "atoms_A": [["Rh", 0.549, 3.382, 5.964]]}, "atoms_between_A": [["Rh", 0.545, 4.267, 3.422], ["Rh", 0.541, 1.626, 3.938], ["Rh", -1.653, 3.093, 4.443], ["Rh", 2.732, 4.559, 4.954], ["Rh", 0.536, 6.031, 5.451], ["Rh", 0.54, 3.398, 5.967], ["Rh", 0.543, 0.758, 6.47], ["Rh", 2.735, 6.331, 6.962], ["Rh", 2.74, 3.68, 7.488], ["Rh", 0.543, 5.141, 7.994], ["Rh", 0.541, 2.502, 8.51], ["Rh", -1.669, 3.971, 9.021], ["Rh", 2.734, 5.47, 9.492], ["Rh", 2.742, 2.787, 10.015], ["Rh", 0.542, 4.233, 10.515], ["Rh", 0.601, 1.667, 11.059], ["Rh", 2.647, 7.113, 11.605], ["Zn", 2.865, 4.612, 11.87], ["Rh", -0.277, 4.561, 12.926], ["Rh", 1.708, 2.931, 13.213], ["Rh", 1.822, 5.784, 13.823], ["Rh", 4.055, 4.272, 14.242], ["Rh", -0.374, 2.787, 14.801], ["Rh", -0.366, 5.452, 15.343], ["Rh", 1.848, 3.979, 15.792], ["Rh", 1.828, 6.616, 16.328], ["Rh", -0.37, 1.046, 16.825], ["Rh", -0.373, 3.689, 17.339], ["Rh", 1.817, 2.229, 17.855], ["Rh", 1.824, 4.865, 18.341], ["Rh", 1.818, 7.502, 18.866], ["Rh", -0.376, 1.93, 19.368], ["Rh", -0.377, 4.566, 19.866], ["Rh", 1.822, 3.105, 20.381], ["Rh", 1.814, 5.737, 20.883], ["Rh", 4.015, 4.274, 21.405]], "upper_crystal": {"fills_the_heights_above_A": 21.65, "vectors_A": [[2.1943, -4.1051, 0.0], [4.3886, 4.1051, 0.0], [0.0, 2.639, 0.5079]], "atoms_A": [["Rh", 1.82, 7.497, 18.856]]}}, "run_times": ["r²SCAN relaxation between two leads, in our DFT code (64 atoms): 12 s on one H200.", "r²SCAN relaxation of a bicrystal and its third vector, in our DFT code (144 atoms): 21 s on one H100.", "r²SCAN relaxation of a bicrystal and its third vector, in our DFT code (144 atoms): 113 s on 32 vCPUs (Intel Xeon).", "r²SCAN relaxation between two leads, in our DFT code, 2 runs (64 to 192 atoms): 13 to 23 s each on one H100.", "r²SCAN transmission in our DFT code, 3 runs (96 to 288 atoms): 62 to 367 s each on one H100.", "PBEsol transmission in our DFT code, 2 runs (96 to 288 atoms): 79 to 379 s each on one H100.", "LAK transmission in our DFT code, 2 runs (96 to 288 atoms): 78 to 446 s each on one H100.", "PBEsol transmission in our DFT code (96 atoms): 1,004 s on 32 vCPUs (Intel Xeon).", "LAK transmission in our DFT code (96 atoms): 832 s on 32 vCPUs (Intel Xeon).", "r²SCAN relaxation of a bicrystal and its third vector, in our DFT code, 2 runs (48 atoms): 84 to 108 s each on 16 vCPUs (AMD EPYC, Intel Xeon)."]}